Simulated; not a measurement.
{"formula": "LiMgN", "space_group": "Pnma", "property": "lattice thermal conductivity", "of": {"temperature_K": 300}, "method": {"name": "the phonons' Boltzmann equation with three-phonon, four-phonon and isotope scattering, and wave-like tunnelling between branches, on forces from r²SCAN", "program": "The DFT code, phono3py 4.13 and FourPhonon 1.3, with our own scripts for the force constants", "known_error": "In our test of r²SCAN near 300 K on 44 crystals that are bonded in three dimensions, it lay typically 13% above single crystals' measured values and 50% above polycrystals', and one in ten was off by a factor of 2."}, "notes": ["The crystal is taken as perfectly ordered, and any mixing of its elements on one kind of site, as in a solid solution, would usually lower the conductivity, and greatly if their masses differ widely.", "The conductivity is a mean over directions, for the perfect lattice as it is at 0 K, whether or not that survives to this temperature.", "The force constants were fitted to the forces in 118 randomly displaced supercells, with Born charges found by perturbation theory with r²SCAN.", "The strongest bonds set the cubic forces' share, which says little of a loosely held atom.", "The carriers' medians are weighted by the heat that each mode carries, and that of the free path needn't be the product of the other two. These medians follow whichever modes still carry the heat, so more scattering can raise them.", "Branches are counted from the lowest at each wavevector.", "The phonons' mesh has 819 wavevectors, and a listed mode's share of the heat is that of all its equivalent wavevectors together. The modes nearest Γ also stand for the longer waves that the mesh misses, so their shares, and those of the lowest frequencies, depend on the mesh.", "Tunnelling between branches is in the conductivity, and is left out of the shares of the heat and of the medians.", "The grains' walls are taken to scatter every phonon. The values by axis within one grain have the bulk crystal's tunnelling.", "Wavevectors q are in the reciprocal axes of the conventional cell.", "The remaining notes are on the crystal's structure and ground state.", "The gap in r²SCAN is typically 20 to 30% too narrow, by our tests."], "structure": {"cell": {"a": 7.13, "b": 3.482, "c": 4.983}, "sites": [["Li", "4c", 0.0968, 0.25, 0.0271], ["Mg", "4c", 0.1437, 0.25, 0.5198], ["N", "4c", 0.3796, 0.25, 0.7691]], "relaxed_in": "r²SCAN", "starting_structure": "a calculated one from the Materials Project"}, "values": {"conductivity_W_per_m_K": 9.9, "conductivity_by_axis_W_per_m_K": {"a": 9.3, "b": 9.9, "c": 11}, "isotopically_pure_conductivity_W_per_m_K": 10, "conductivity_in_100_nm_grains_W_per_m_K": 7.4, "conductivity_by_axis_within_one_100_nm_grain_W_per_m_K": {"a": 6.8, "b": 7.5, "c": 8.0}, "frequency_below_which_heat_is_carried_in_100_nm_grains_cm-1": {"50%": 155, "90%": 326}, "percent_of_heat_by_the_lowest_three_branches_in_100_nm_grains": 60, "lattice_thermal_diffusivity_mm2_per_s": 3.4, "isochoric_heat_capacity_MJ_per_m3_K": 2.92, "heat_carriers": {"median_free_path_nm": 25, "median_speed_km_per_s": 5.6, "median_lifetime_ps": 3.6, "percent_of_heat_capacity_that_carries_half_the_heat": 1.0}, "frequency_below_which_heat_is_carried_cm-1": {"50%": 127, "90%": 303}, "percent_of_heat_by_frequency_cm-1": {"0 to 50": 6, "50 to 100": 29, "100 to 150": 23, "150 to 200": 13, "200 to 250": 9, "250 to 300": 8, "300 to 350": 5, "350 to 400": 2, "over 400": 4}, "percent_of_heat_by_branch": {"1": 19, "2": 28, "3": 23, "4": 3, "5": 3, "6": 2, "7 to 36": 21}, "modes_that_carry_the_most_heat": [{"branch": 3, "at": "q = (1/7, 1/13, 0)", "equivalent_wavevectors": 4, "frequency_cm-1": 104, "speed_km_per_s": 10, "lifetime_ps": 10, "percent_of_heat": 2.9}, {"branch": 2, "at": "q = (1/7, 1/13, 1/9)", "equivalent_wavevectors": 8, "frequency_cm-1": 84, "speed_km_per_s": 7.0, "lifetime_ps": 12, "percent_of_heat": 2.8}, {"branch": 3, "at": "q = (0, 0, 1/9)", "equivalent_wavevectors": 2, "frequency_cm-1": 76, "speed_km_per_s": 10, "lifetime_ps": 15, "percent_of_heat": 2.5}, {"branch": 3, "at": "q = (1/7, 1/13, 1/9)", "equivalent_wavevectors": 8, "frequency_cm-1": 117, "speed_km_per_s": 9.1, "lifetime_ps": 5.5, "percent_of_heat": 2.3}, {"branch": 2, "at": "q = (0, 1/13, 0)", "equivalent_wavevectors": 2, "frequency_cm-1": 53, "speed_km_per_s": 7.1, "lifetime_ps": 25, "percent_of_heat": 2.1}, {"branch": 2, "at": "q = (1/7, 0, 0)", "equivalent_wavevectors": 2, "frequency_cm-1": 48, "speed_km_per_s": 7.1, "lifetime_ps": 28, "percent_of_heat": 2.1}, {"branch": 3, "at": "q = (1/7, 0, 1/9)", "equivalent_wavevectors": 4, "frequency_cm-1": 91, "speed_km_per_s": 9.1, "lifetime_ps": 7.9, "percent_of_heat": 1.8}, {"branch": 3, "at": "q = (0, 1/13, 0)", "equivalent_wavevectors": 2, "frequency_cm-1": 67, "speed_km_per_s": 8.9, "lifetime_ps": 13, "percent_of_heat": 1.7}], "heat_capacity_weighted_anharmonic_linewidth_percent_of_frequency": 2.6, "cubic_forces_at_classical_thermal_displacements_percent_of_harmonic": 15, "four_phonon_percent_of_heat_carrying_phonons_scattering": 9, "tunnelling_percent_of_conductivity": 7}, "ground_state": {"method": "r²SCAN", "program": "dft", "energy_above_hull_meV_per_atom": 0, "magnetic_order": "none"}, "notes_on_the_results": {"notes": ["The conductivity would be 9% higher without four-phonon scattering, and unchanged in the relaxation-time approximation.", "Our own correction for the longest sound waves, which phono3py's mesh samples poorly, gives 12% of the conductivity.", "Tunnelling isn't calculated again for the mean values without four-phonon scattering, with one isotope of each element and in grains, but is held at 0.67 W/(m K).", "By the fitted force constants, the lowest optical mode at Γ is 175 cm⁻¹, moving the atoms mostly along c, with 50% of its kinetic energy on Mg, 33% on Li and 17% on N; and the lowest mode of the waves that double the cell, at q = (1/2, 0, 0), is 120 cm⁻¹, moving the atoms mostly along c, with 58% of its kinetic energy on Mg, 23% on N and 20% on Li.", "A separate calculation of its harmonic spectrum, by frozen waves, found no imaginary mode at its own wavevectors."]}, "run_times": {"this_property": ["Drawing of randomly displaced supercells: 2 s on 4 vCPUs (Intel Xeon).", "r²SCAN single point, 74 runs: from 7 s (36 atoms, 2×2×2 k-mesh) to 20 s (60 atoms, 6 k-points) on 4 vCPUs (AMD EPYC), summing to 16 min.", "r²SCAN single point, 48 runs (60 atoms): from 5 s (8 k-points) to 12 s (2×2×2 k-mesh) on 16 vCPUs (AMD EPYC), summing to 6.8 min.", "r²SCAN DFPT permittivity and Born charges with their ground state (12 atoms, 120 k-points, further k-points of its own for the field's response): 15 s on 4 vCPUs (AMD EPYC 9R45).", "phono3py and FourPhonon, phonon Boltzmann transport with three-phonon scattering and randomly sampled four-phonon processes, after a fit of force constants to given forces (12 atoms, 819 three-phonon q-points): 4.2 min on 16 vCPUs (AMD EPYC).", "Together these used 4.0 vCPU-hours."]}}